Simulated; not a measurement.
{"formula": "V2CS", "space_group": "R-3m", "property": "altermagnetism and spin splitting", "method": {"name": "r²SCAN", "program": "dft", "known_error": "Its classing of a given order agreed with a second analysis for all 137 antiferromagnets in our tests, so it is as sure as the calculated order and structure."}, "notes": ["In the calculated order, spins are opposed in all of the V–V pairs at 2.68 Å and in none at 3.12 Å. The real crystal's pattern can be another.", "The remaining notes are on the crystal's structure and ground state.", "r²SCAN can give a metal moments that are too large, or that the real one lacks, and can choose the wrong order."], "structure": {"cell": {"a": 3.116, "c": 16.482}, "sites": [["V", "6c", 0, 0, 0.2729], ["C", "3a", 0, 0, 0], ["S", "3b", 0, 0, 0.5]], "relaxed_in": "r²SCAN", "starting_structure": "a calculated one from the Alexandria database"}, "values": {"is_altermagnet": false, "largest_spin_moment_within_a_sphere_μB": 0.74}, "ground_state": {"method": "r²SCAN", "program": "dft", "energy_above_hull_meV_per_atom": 170, "magnetic_order": "antiferromagnetic"}, "notes_on_the_results": {"notes": ["It isn't an altermagnet, since a translation takes one spin's atoms to the other's, which makes the two spins' bands the same at every k-point. None of the orders that were searched is one."]}}